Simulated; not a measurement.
{"formula": "SiO2", "space_group": "P4_32_12", "property": "infrared spectrum", "method": {"name": "r²SCAN, from the harmonic vibrations at Γ and the Born charges", "program": "dft", "known_error": "In our tests of r²SCAN on 200 measured infrared and Raman lines of 41 crystals, half of the frequencies were within 1.6% and nine in ten within 7%, soft ones worst, but no intensity was compared with a measurement."}, "notes": ["By symmetry, the optical modes are 13A1 + 14B1 + 13B2, seen in Raman spectra alone; 13A2, seen in infrared spectra alone; and 26E, seen in both Raman and infrared spectra.", "The lines are at their harmonic, transverse frequencies. Stability away from Γ wasn't calculated. Only some are described one by one, mostly the strongest. Intensities are areas, averaged over directions and for a mole of the formula as it's written. A relative one has the largest as 100, and is null where symmetry forbids the line. Brackets give the direction of the field that is absorbed. Only the main shares of the kinetic energy are given. A line with no motion named may still stretch bonds.", "The remaining notes are on the crystal's structure and ground state.", "A real form can lie above another if it is made at high pressure or temperature. DFT can also misrank two forms, as r²SCAN puts rutile above anatase, and hcp Co above bcc.", "The gap in r²SCAN is typically 20 to 30% too narrow, by our tests."], "caution": "Some of these results are doubtful; see the notes after them.", "values": {"infrared_active_lines": 39, "strongest_line_cm-1": 1102, "its_intensity_km_per_mol": 744, "total_intensity_km_per_mol": 2533, "highest_polar_longitudinal_frequency_cm-1": 1285, "lines": [{"frequency_cm-1": 13, "symmetry": "B1", "relative_intensity": null, "raman_active": true, "kinetic_energy": "O 75%, Si 25%"}, {"frequency_cm-1": 397, "symmetry": "A2 (∥ c)", "relative_intensity": 8, "raman_active": false, "kinetic_energy": "O 60%, Si 40%"}, {"frequency_cm-1": 417, "symmetry": "E (⊥ c)", "relative_intensity": 40, "raman_active": true, "kinetic_energy": "O 74%, Si 26%"}, {"frequency_cm-1": 435, "symmetry": "E (⊥ c)", "relative_intensity": 6, "raman_active": true, "kinetic_energy": "O 93%"}, {"frequency_cm-1": 539, "symmetry": "A2 (∥ c)", "relative_intensity": 17, "raman_active": false, "kinetic_energy": "O 57%, Si 43%"}, {"frequency_cm-1": 1101, "symmetry": "E (⊥ c)", "relative_intensity": 72, "raman_active": true, "kinetic_energy": "O 77%, Si 23%", "motion": "stretches Si–O"}, {"frequency_cm-1": 1102, "symmetry": "E (⊥ c)", "relative_intensity": 100, "raman_active": true, "kinetic_energy": "O 77%, Si 23%", "motion": "stretches Si–O"}, {"frequency_cm-1": 1105, "symmetry": "A2 (∥ c)", "relative_intensity": 62, "raman_active": false, "kinetic_energy": "O 77%, Si 23%", "motion": "stretches Si–O"}, {"frequency_cm-1": 1208, "symmetry": "A2 (∥ c)", "relative_intensity": 15, "raman_active": false, "kinetic_energy": "O 79%, Si 21%", "motion": "stretches Si–O"}, {"frequency_cm-1": 1244, "symmetry": "E (⊥ c)", "relative_intensity": 0, "raman_active": true, "kinetic_energy": "O 79%, Si 21%", "motion": "stretches Si–O"}], "all_absorbing_lines_cm-1": [31, 36, 58, 111, 121, 156, 181, 209, 262, 299, 314, 316, 337, 359, 360, 397, 399, 415, 417, 424, 435, 514, 539, 617, 671, 772, 778, 802, 814, 818, 1098, 1101, 1102, 1105, 1115, 1204, 1208, 1211, 1244], "their_relative_intensities": [0, 0, 0, 0, 0, 0, 0, 0, 0, 0, 0, 0, 1, 0, 0, 8, 3, 4, 40, 0, 6, 0, 17, 0, 1, 0, 4, 1, 0, 2, 1, 72, 100, 62, 2, 0, 15, 0, 0]}, "structure": {"cell": {"a": 7.527, "c": 8.645}, "sites": [["Si", "4a", 0.085, 0.085, 0], ["Si", "8b", 0.1194, 0.6749, 0.999], ["O", "8b", 0.0576, 0.3753, 0.404], ["O", "8b", 0.1191, 0.8836, 0.4521], ["O", "8b", 0.1359, 0.2057, 0.1469]], "relaxed_in": "r²SCAN", "starting_structure": "a measured one from the Crystallography Open Database"}, "ground_state": {"method": "r²SCAN", "program": "dft", "energy_above_hull_meV_per_atom": 11, "magnetic_order": "none"}, "notes_on_the_results": {"notes": ["The Born charges, as means over directions and each element's atoms, are 3.39 for Si and −1.70 for O.", "The lowest vibration at Γ, at 13 cm⁻¹, is too near zero to tell whether the crystal would distort.", "In this method a strain lowers the structure's energy, so it is mechanically unstable, and these values are for it undistorted.", "The remaining notes are on the crystal's structure and ground state.", "The crystal lies 11 meV per atom above another structure of this formula, a measured one (COD 9005017) in space group P3_221."]}, "run_times": {"this_property": ["r²SCAN DFPT Γ-point phonons, permittivity and Born charges with their ground state (36 atoms, 3×3×3 k-mesh): 9.3 min on 16 vCPUs (AMD EPYC)."]}}